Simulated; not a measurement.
{"formula": "CaMg2Zn3", "space_group": "P6_3/mmc", "property": "Bader charges", "method": {"name": "r²SCAN, with Bader's analysis of the density", "program": "our DFT code", "known_error": "In our tests on over 100 crystals, our DFT code's and VASP's mean charges of an element differed by 0.01 e in the median, and by about 0.3 e at most, in perchlorates, where our DFT code's match a calculation with all the electrons."}, "notes": ["Sites are numbered by element in the order of the structure's list, and are given only where an element's atoms differ by 0.05 e or more.", "A Bader charge is not an oxidation state: in a salt it's usually smaller, and in an alloy it also counts how the atoms share the space.", "Our own script averages the atoms' charges, and gives any maximum of the density on a bond between two like atoms of a non-metal or metalloid to those atoms.", "Electrons between the atoms, as in an electride, count as an atom's unless the density has a maximum there."], "structure": {"cell": {"a": 4.662, "c": 12.734}, "sites": [["Ca", "2b", 0, 0, 0.25], ["Mg", "4f", "1/3", "2/3", 0.0745], ["Zn", "2a", 0, 0, 0], ["Zn", "4f", "1/3", "2/3", 0.6442]], "relaxed_in": "r²SCAN", "starting_structure": "a calculated one from the Alexandria database"}, "values": {"mean_charges_e": {"Ca": 1.31, "Mg": 1.4, "Zn": -1.37}, "charges_of_unlike_sites_e": {"Zn1": -1.33, "Zn2": -1.39}, "mean_basin_volumes_Å3": {"Ca": 14.5, "Mg": 8.4, "Zn": 29.5}}, "ground_state": {"method": "r²SCAN", "program": "our DFT code", "energy_above_hull_meV_per_atom": 64, "magnetic_order": "none"}, "run_times": {"this_property": ["Our DFT code, r²SCAN single point with Bader charges (12 atoms, 484 k-points): 29 s on 4 vCPUs (AMD EPYC)."]}}